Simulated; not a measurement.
{"film": "amorphous In–Ga–Zn oxide (In:Ga:Zn = 5:1:3)", "defect": "one added H", "method": "Plane-wave PAW DFT in VASP 6.6.1, with the potentials In_d, Ga_d_GW, Zn, O and H, at 450 eV, in a periodic amorphous cell of about 72 metal atoms, made self-consistent at the one k-point (¼, ¼, ¼). Each run begins with a rough one in PBEsol, which in a charged cell gives a BRMIX warning, as it starts from neutral atoms. Every run is a single point at a structure that r²SCAN relaxed in our DFT code, in a cell that a learned potential had quenched. A defect's structure is a minimum from a search about one site. It needn't be the lowest there, nor its charge the stable one. The cell has one defect for about 100 O, and a uniform background cancels any charge. Its O are matched to the perfect film's by the least movement, which also names any vacant site, and a distance from the defect is from the nearest of that site and its H. The O K edge is the absorption of X-rays by one O's 1s electron, in the dipole approximation, as the mean of three polarisations. The cell is made self-consistent, without spin, with a whole 1s electron or half of one taken from that O and from the cell, in the meta-GGA r²SCAN or LAK. With that density held, the empty levels are found at four special k-points. A line's energy is its level, plus the cost in total energy of the whole hole in the same functional, plus one constant for each method, which puts crystalline ZnO's highest peak at 537.6 eV, the median of seven published spectra, which span 1.1 eV. Lines are Gaussians, 1 eV wide at half height, and there are no vibrations or excitations of a second electron. Everything is for 528 to 548 eV. The edge is where the cross-section first reaches 0.25 Mb, the mean energy is weighted by it, and a peak is a maximum that stands out by 3% of the highest. An initial-state shift is the depth of r²SCAN's 1s level with no hole, less the mean in the perfect cell. For that, the levels of the half of the atoms that lie furthest from the defect are aligned with the perfect cell's. The O is the hydroxyl's, or at a vacancy the one within 4 Å whose level the vacancy changes most, up or down. It's compared with the O at the same site of the perfect film. A film's spectrum would be the mean over all its O. The initial-state shifts aren't corrected for the charged defect's periodic images or background. In, Ga and Zn count as bonded to O within 2.65, 2.35 and 2.5 Å, and to H within 2.45, 2.2 and 2.25, and H to O within 1.3.", "film's_making": "The film is modelled by 6 cubic, periodic and stoichiometric cells of 168 atoms, with no surface and no hydrogen of their own. A learned potential cooled each from a melt, at 10 K/ps from 1,900 to 700 K, at no pressure. 2 more of this film's cells were dropped for beginning to crystallise. r²SCAN relaxed the cells to zero pressure, though a cube keeps a shear stress of about 1 GPa, and aged them: it put a vacancy (neutral, and +2) or a proton at each O, or a hydride beside each metal atom, relaxed, undid that and relaxed again, and kept any form that was over 0.04 eV lower with no O–O or metal–metal bond. A wider search can still find lower ones. A sputtered or ALD film isn't made so, and its structure may differ.", "known_errors": "At three sites in r²SCAN with a whole hole, a 3×3×3 mesh in place of the four k-points changed the cross-section by 1% on average, and moved the edge and peaks by at most 0.1 eV, though a faint peak can come or go. No larger cell was tried, and no second code has repeated a spectrum.", "lab_check": "Six measured peaks of crystalline β-Ga₂O₃, In₂O₃ and Mg(OH)₂ were compared with our nearest ones. On the scale that we had fixed beforehand, from the highest peaks of ZnO and MgO, r²SCAN's with a whole hole were 1.0 eV off on average, or 30% of the peaks' spacing, which misses our bar of 15%. That matched different peaks of MgO, so after seeing the spectra we set the scale here on ZnO alone. On it the miss is 0.5 eV (15%) with a whole hole in either functional, which is no fresh test. Half a hole does as well on the oxides, but gives no separate first peak in the hydroxide. The heights weren't checked, and we found no measured spectrum of a film like these or of a defect.", "series": "O K edges: added H atoms in amorphous In–Ga–Zn oxide (In:Ga:Zn = 5:1:3)", "cell": {"name": "cell 2, site 113", "atoms_with_no_defect": "In40 Ga8 Zn24 O96", "side_Å": 12.97, "film's_density_g/cm³": 6.31}, "charge": "+1", "hydrogen_is": "a hydroxyl", "atoms_within_4_Å_of_the_defect_or_described_below,_by_their_numbers_in_this_cell,_xyz_in_Å": "H 168: 0.00 0.00 0.00; O 108: 0.80 0.15 0.59; O 124: -1.04 -0.52 -1.21; In 39: -0.35 -2.40 -0.58; In 24: 0.56 2.50 -0.02; In 7: 2.49 -0.92 -0.35; In 5: -0.02 -0.62 2.64; O 139: -1.76 0.47 2.13; O 96: 0.81 1.91 -2.00; O 132: -0.63 -2.36 1.70; In 3: 0.08 0.06 -3.01; O 72: 1.21 -1.72 -2.19; O 100: -1.59 2.59 -0.03; In 10: -2.76 0.58 -1.78; O 113: 1.53 -3.03 0.32; O 129: 3.32 0.90 -1.07; Zn 61: -2.19 2.37 1.79; O 143: 0.50 1.15 3.62; O 98: -1.54 1.48 -3.29; O 148: 1.03 3.44 1.72", "about_this_form": ["A wider search in r²SCAN has since found a lower form at this site and charge."], "O": "atom 108", "is": "a hydroxyl's O", "neighbours_(and_how_many_O_each_metal_has)": "In at 2.21 Å (6 O), In at 2.33 Å (6 O), In at 2.44 Å (5 O); H at 1.005 Å", "from_the_defect_Å": 1.01, "in_the_perfect_film": "In at 2.11 Å (6 O), In at 2.21 Å (6 O), In at 2.37 Å (6 O), In at 2.38 Å (5 O)", "moved_from_there_Å": 0.26, "initial-state_shift_in_r²SCAN_eV": 1.21, "of_which_the_change_from_the_perfect_film_eV": 0.91, "absorption_in_the_perfect_film": {"cross-section_in_Mb_at_every_0.5_eV_from_528_eV": {"r²SCAN, whole hole": "0.00 0.00 0.00 0.00 0.01 0.04 0.14 0.39 0.75 1.11 1.20 0.95 0.69 0.58 0.56 0.58 0.62 0.63 0.72 0.85 0.82 0.74 0.64 0.51 0.41 0.37 0.38 0.36 0.31 0.27 0.22 0.20 0.21 0.25 0.27 0.29 0.29 0.28 0.28 0.30 0.32", "r²SCAN, half a hole": "0.00 0.00 0.00 0.01 0.03 0.09 0.23 0.44 0.79 1.14 1.24 1.08 0.86 0.74 0.68 0.69 0.70 0.76 0.91 1.02 1.05 0.98 0.83 0.68 0.57 0.52 0.51 0.45 0.38 0.31 0.25 0.24 0.28 0.30 0.31 0.31 0.30 0.29 0.30 0.33 0.33", "LAK, whole hole": "0.00 0.00 0.00 0.00 0.01 0.04 0.15 0.41 0.77 1.10 1.16 0.92 0.70 0.60 0.59 0.58 0.59 0.59 0.68 0.80 0.79 0.71 0.60 0.48 0.39 0.35 0.37 0.36 0.31 0.27 0.23 0.21 0.21 0.24 0.27 0.29 0.29 0.28 0.28 0.29 0.31"}, "peaks_in_eV_(and_Mb)": {"r²SCAN, whole hole": "532.8 (1.21), 537.6 (0.85)", "r²SCAN, half a hole": "532.9 (1.24), 537.9 (1.05)", "LAK, whole hole": "532.8 (1.18), 537.6 (0.81)"}, "edge_eV": {"r²SCAN, whole hole": 531.27, "r²SCAN, half a hole": 531.06, "LAK, whole hole": 531.23}, "mean_energy_eV": {"r²SCAN, whole hole": 537.61, "r²SCAN, half a hole": 537.65, "LAK, whole hole": 537.6}}, "absorption_with_the_defect": {"cross-section_in_Mb_at_every_0.5_eV_from_528_eV": {"r²SCAN, whole hole": "0.00 0.00 0.00 0.00 0.00 0.00 0.00 0.01 0.05 0.16 0.39 0.66 0.90 0.86 0.64 0.54 0.60 0.67 0.75 0.89 0.95 1.17 1.47 1.26 0.94 0.80 0.69 0.55 0.43 0.35 0.27 0.24 0.23 0.24 0.25 0.27 0.28 0.28 0.29 0.29 0.27", "r²SCAN, half a hole": "0.00 0.00 0.00 0.00 0.00 0.00 0.01 0.03 0.10 0.24 0.41 0.67 0.94 0.95 0.70 0.56 0.54 0.52 0.55 0.60 0.68 0.96 1.28 1.41 1.34 1.27 1.20 1.01 0.79 0.58 0.42 0.34 0.32 0.32 0.33 0.34 0.33 0.34 0.34 0.31 0.28", "LAK, whole hole": "0.00 0.00 0.00 0.00 0.00 0.00 0.00 0.01 0.04 0.13 0.35 0.62 0.87 0.90 0.69 0.57 0.62 0.69 0.75 0.87 0.95 1.12 1.42 1.24 0.90 0.76 0.67 0.55 0.43 0.35 0.29 0.24 0.24 0.23 0.25 0.27 0.28 0.28 0.29 0.29 0.28"}, "peaks_in_eV_(and_Mb)": {"r²SCAN, whole hole": "534.2 (0.93), 539.0 (1.47)", "r²SCAN, half a hole": "534.2 (0.99), 539.5 (1.41)", "LAK, whole hole": "534.3 (0.93), 539.1 (1.43)"}, "edge_eV": {"r²SCAN, whole hole": 532.72, "r²SCAN, half a hole": 532.54, "LAK, whole hole": 532.8}, "mean_energy_eV": {"r²SCAN, whole hole": 538.89, "r²SCAN, half a hole": 539.35, "LAK, whole hole": 538.91}}, "change_from_the_perfect_film_eV": {"edge": {"r²SCAN, whole hole": 1.45, "r²SCAN, half a hole": 1.48, "LAK, whole hole": 1.57}, "mean energy": {"r²SCAN, whole hole": 1.27, "r²SCAN, half a hole": 1.69, "LAK, whole hole": 1.31}}, "run_times": ["r²SCAN ground state, with core levels and field gradients, in VASP, 2 runs (168 to 169 atoms): 593 to 854 s each on 16 vCPUs (AMD EPYC, Intel Xeon).", "r²SCAN single point with a core hole, and its absorption at that density, in VASP, 2 runs (168 to 169 atoms): 1,532 to 2,837 s each on 16 vCPUs (AMD EPYC).", "r²SCAN single point with half a core hole, and its absorption at that density, in VASP, 2 runs (168 to 169 atoms): 1,781 to 1,982 s each on 16 vCPUs (AMD EPYC, Intel Xeon).", "LAK single point with a core hole, and its absorption at that density, in VASP, 2 runs (168 to 169 atoms): 2,010 to 2,714 s each on 16 vCPUs (AMD EPYC).", "LAK ground state, with core levels and field gradients, in VASP, 2 runs (168 to 169 atoms): 904 to 1,091 s each on 16 vCPUs (AMD EPYC, Intel Xeon)."]}